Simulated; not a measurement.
{"material": "amorphous In₀.₇Ca₀.₃O₁.₃₅ on 4H-SiC", "family": "amorphous insulators on GaN and silicon carbide", "design": {"channel": "4H-SiC", "host": "In", "guest": "Ca", "share": 0.3, "nitrogen": 0}, "what": "one periodic stack of amorphous In₀.₇Ca₀.₃O₁.₃₅ and 4H-SiC(0001), with two interfaces", "formula": "Ca14In32C120H24O74Si120", "method": "Quenched from the melt with the learned potential PET-MAD, and partly relaxed in r²SCAN with the channel's inner planes held. The barriers use this stack's line-up, HSE06 edges for the channel, and dielectric-dependent PBE0 edges for the vibrating glass. The channel is two mirrored halves, whose backs are capped with hydrogen and face each other across a gap.", "check_against_measurements": {"summary": "Barriers for holes were compared with 18 photoemission values from three groups, mostly of simple oxides on GaN. A change of insulator within one group's values was 0.63 eV off, against 1.03 eV for predicting no change, but among the metal oxides alone it was hardly better than predicting no change. Barriers for electrons failed the same check (1.6 eV off, no better than no change), and oxynitrides, the interface's own dipole and the other properties are unchecked.", "properties": {"barrier for holes": {"bar": "missed, with an error in a change of 0.63 eV, where 0.5 was allowed and predicting no change gives 1.03", "least_change_taken_as_resolved": "0.65 eV"}}, "failed": {"barrier for electrons": "an error in a change of 1.63 eV, against a bar of 0.50 and 1.60 for predicting no change"}}, "known_limit": "Against 12 measured cases on GaN and SiC, ten of this method's conduction edges were within about 0.8 eV, as often high as low. MgO's was about 3 eV too low, and that of an oxide of Al and Ti 1.5 eV too high. So a change in the barrier for electrons between insulators was no better than predicting none.", "caveats": ["By our own rule, a cell is partly crystallised if its cations' strongest Bragg peak is over half a perfect crystal's. Glassy ones have 0.15 to 0.4 of it, and some lie between.", "The hybrid's gaps of these glasses can miss those of real films by about 2 eV either way. Silica's is 9.9 eV against a measured 8.9 (Afanas'ev and Stesmans, 2000), and MgO's barriers on GaN are 2.3 eV for holes and 0.1 for electrons, against a measured 1.2 and 2.8 (Supardan and colleagues, 2019)."], "quench_ps": 13.8, "partly_crystallised": false, "strongest_bragg_peak_of_the_cations": 0.287, "barriers_ev": {"electrons": null, "holes": null}, "r2scan_gap_at_one_k_point_ev": 0.176, "largest_force_left_ev_angstrom": 0.093, "structure_from_learned_potential": {"lattice_angstrom": [[9.228, 5.328, 0.0], [-9.228, 5.328, 0.0], [0.0, 0.0, 47.148]], "sites_fractional": [["Si", 0.9971, 0.5036, 0.5832], ["Si", 0.1651, 0.8363, 0.5826], ["Si", 0.9948, 0.0036, 0.5805], ["Si", 0.1617, 0.3361, 0.5816], ["Si", 0.3358, 0.6721, 0.5843], ["Si", 0.3316, 0.1672, 0.5812], ["Si", 0.4945, 0.4976, 0.5822], ["Si", 0.6653, 0.8327, 0.5823], ["Si", 0.5026, 0.0005, 0.5792], ["Si", 0.6623, 0.3336, 0.5811], ["Si", 0.8346, 0.6702, 0.5832], ["Si", 0.8286, 0.1709, 0.5807], ["C", 0.1666, 0.6692, 0.5695], ["C", 0.3327, 0.0012, 0.5683], ["C", 0.1657, 0.1696, 0.5682], ["C", 0.3306, 0.5024, 0.569], ["C", 0.5, 0.8326, 0.5677], ["C", 0.4963, 0.3333, 0.5677], ["C", 0.6648, 0.6653, 0.5691], ["C", 0.8287, 0.0019, 0.5677], ["C", 0.6644, 0.17, 0.5665], ["C", 0.8309, 0.5016, 0.5687], ["C", 0.9992, 0.8367, 0.5683], ["C", 0.998, 0.3373, 0.5681], ["Si", 0.1668, 0.6669, 0.529], ["Si", 0.3328, 0.0001, 0.5281], ["Si", 0.1667, 0.1674, 0.5281], ["Si", 0.3328, 0.5009, 0.5287], ["Si", 0.4998, 0.8324, 0.5281], ["Si", 0.4994, 0.3334, 0.528], ["Si", 0.6664, 0.6662, 0.5287], ["Si", 0.832, 1.0, 0.528], ["Si", 0.6666, 0.1675, 0.5274], ["Si", 0.8331, 0.5004, 0.5286], ["Si", 0.9996, 0.8334, 0.5283], ["Si", 0.9999, 0.3345, 0.5282], ["C", 0.1667, 0.5, 0.5146], ["C", 0.3333, 0.8333, 0.5146], ["C", 0.1667, 1.0, 0.5146], ["C", 0.3333, 0.3333, 0.5146], ["C", 0.5, 0.6667, 0.5146], ["C", 0.5, 0.1667, 0.5146], ["C", 0.6667, 0.5, 0.5146], ["C", 0.8333, 0.8333, 0.5146], ["C", 0.6667, 1.0, 0.5146], ["C", 0.8333, 0.3333, 0.5146], ["C", 0.0, 0.6667, 0.5146], ["C", 0.0, 0.1667, 0.5146], ["Si", 0.1667, 0.5, 0.4744], ["Si", 0.3333, 0.8333, 0.4744], ["Si", 0.1667, 1.0, 0.4744], ["Si", 0.3333, 0.3333, 0.4744], ["Si", 0.5, 0.6667, 0.4744], ["Si", 0.5, 0.1667, 0.4744], ["Si", 0.6667, 0.5, 0.4744], ["Si", 0.8333, 0.8333, 0.4744], ["Si", 0.6667, 1.0, 0.4744], ["Si", 0.8333, 0.3333, 0.4744], ["Si", 0.0, 0.6667, 0.4744], ["Si", 0.0, 0.1667, 0.4744], ["C", 0.1667, 0.6667, 0.4611], ["C", 0.3333, 0.0, 0.4611], ["C", 0.1667, 0.1667, 0.4611], ["C", 0.3333, 0.5, 0.4611], ["C", 0.5, 0.8333, 0.4611], ["C", 0.5, 0.3333, 0.4611], ["C", 0.6667, 0.6667, 0.4611], ["C", 0.8333, 0.0, 0.4611], ["C", 0.6667, 0.1667, 0.4611], ["C", 0.8333, 0.5, 0.4611], ["C", 0.0, 0.8333, 0.4611], ["C", 0.0, 0.3333, 0.4611], ["Si", 0.1667, 0.6667, 0.421], ["Si", 0.3333, 0.0, 0.421], ["Si", 0.1667, 0.1667, 0.421], ["Si", 0.3333, 0.5, 0.421], ["Si", 0.5, 0.8333, 0.421], ["Si", 0.5, 0.3333, 0.421], ["Si", 0.6667, 0.6667, 0.421], ["Si", 0.8333, 0.0, 0.421], ["Si", 0.6667, 0.1667, 0.421], ["Si", 0.8333, 0.5, 0.421], ["Si", 0.0, 0.8333, 0.421], ["Si", 0.0, 0.3333, 0.421], ["C", 1.0, 0.5, 0.4078], ["C", 0.1667, 0.8333, 0.4078], ["C", 0.0, 0.0, 0.4078], ["C", 0.1667, 0.3333, 0.4078], ["C", 0.3333, 0.6667, 0.4078], ["C", 0.3333, 0.1667, 0.4078], ["C", 0.5, 0.5, 0.4078], ["C", 0.6667, 0.8333, 0.4078], ["C", 0.5, 1.0, 0.4078], ["C", 0.6667, 0.3333, 0.4078], ["C", 0.8333, 0.6667, 0.4078], ["C", 0.8333, 0.1667, 0.4078], ["Si", 1.0, 0.5, 0.3676], ["Si", 0.1667, 0.8333, 0.3676], ["Si", 0.0, 0.0, 0.3676], ["Si", 0.1667, 0.3333, 0.3676], ["Si", 0.3333, 0.6667, 0.3676], ["Si", 0.3333, 0.1667, 0.3676], ["Si", 0.5, 0.5, 0.3676], ["Si", 0.6667, 0.8333, 0.3676], ["Si", 0.5, 1.0, 0.3676], ["Si", 0.6667, 0.3333, 0.3676], ["Si", 0.8333, 0.6667, 0.3676], ["Si", 0.8333, 0.1667, 0.3676], ["C", 0.1667, 0.6667, 0.3542], ["C", 0.3333, 0.0, 0.3542], ["C", 0.1667, 0.1667, 0.3542], ["C", 0.3333, 0.5, 0.3542], ["C", 0.5, 0.8333, 0.3542], ["C", 0.5, 0.3333, 0.3542], ["C", 0.6667, 0.6667, 0.3542], ["C", 0.8333, 0.0, 0.3542], ["C", 0.6667, 0.1667, 0.3542], ["C", 0.8333, 0.5, 0.3542], ["C", 0.0, 0.8333, 0.3542], ["C", 0.0, 0.3333, 0.3542], ["H", 0.1667, 0.6667, 0.3316], ["H", 0.3333, 0.0, 0.3316], ["H", 0.1667, 0.1667, 0.3316], ["H", 0.3333, 0.5, 0.3316], ["H", 0.5, 0.8333, 0.3316], ["H", 0.5, 0.3333, 0.3316], ["H", 0.6667, 0.6667, 0.3316], ["H", 0.8333, 0.0, 0.3316], ["H", 0.6667, 0.1667, 0.3316], ["H", 0.8333, 0.5, 0.3316], ["H", 0.0, 0.8333, 0.3316], ["H", 0.0, 0.3333, 0.3316], ["Si", 0.0045, 0.5024, 0.9997], ["Si", 0.1686, 0.8336, 0.9998], ["Si", 0.0031, 0.0072, 0.9992], ["Si", 0.171, 0.3363, 0.9999], ["Si", 0.3357, 0.6674, 0.9992], ["Si", 0.3353, 0.1696, 0.999], ["Si", 0.4992, 0.4979, 0.9992], ["Si", 0.6703, 0.8379, 0.9998], ["Si", 0.5018, 0.0039, 0.0008], ["Si", 0.671, 0.3392, 0.0002], ["Si", 0.8371, 0.6738, 0.9984], ["Si", 0.8375, 0.1696, 0.0005], ["C", 0.1702, 0.6687, 0.0134], ["C", 0.3351, 0.0028, 0.0129], ["C", 0.1713, 0.1705, 0.0134], ["C", 0.3362, 0.5028, 0.0133], ["C", 0.5019, 0.8367, 0.0129], ["C", 0.5018, 0.3339, 0.0133], ["C", 0.6672, 0.6681, 0.0123], ["C", 0.8349, 0.0026, 0.0138], ["C", 0.6689, 0.1699, 0.0132], ["C", 0.8371, 0.5055, 0.0128], ["C", 0.0031, 0.8376, 0.0128], ["C", 0.0032, 0.3351, 0.0135], ["Si", 0.1672, 0.6668, 0.0531], ["Si", 0.3334, 0.0006, 0.0532], ["Si", 0.1677, 0.1673, 0.0531], ["Si", 0.3338, 0.5005, 0.0531], ["Si", 0.5002, 0.8338, 0.0531], ["Si", 0.5, 0.3334, 0.0532], ["Si", 0.6668, 0.6668, 0.0527], ["Si", 0.8337, 0.0003, 0.0534], ["Si", 0.6669, 0.1671, 0.0534], ["Si", 0.834, 0.5014, 0.0529], ["Si", 0.0003, 0.8338, 0.0528], ["Si", 0.0007, 0.3336, 0.0533], ["C", 0.1667, 0.5, 0.0666], ["C", 0.3333, 0.8333, 0.0666], ["C", 0.1667, 1.0, 0.0666], ["C", 0.3333, 0.3333, 0.0666], ["C", 0.5, 0.6667, 0.0666], ["C", 0.5, 0.1667, 0.0666], ["C", 0.6667, 0.5, 0.0666], ["C", 0.8333, 0.8333, 0.0666], ["C", 0.6667, 1.0, 0.0666], ["C", 0.8333, 0.3333, 0.0666], ["C", 0.0, 0.6667, 0.0666], ["C", 0.0, 0.1667, 0.0666], ["Si", 0.1667, 0.5, 0.1068], ["Si", 0.3333, 0.8333, 0.1068], ["Si", 0.1667, 1.0, 0.1068], ["Si", 0.3333, 0.3333, 0.1068], ["Si", 0.5, 0.6667, 0.1068], ["Si", 0.5, 0.1667, 0.1068], ["Si", 0.6667, 0.5, 0.1068], ["Si", 0.8333, 0.8333, 0.1068], ["Si", 0.6667, 1.0, 0.1068], ["Si", 0.8333, 0.3333, 0.1068], ["Si", 0.0, 0.6667, 0.1068], ["Si", 0.0, 0.1667, 0.1068], ["C", 0.1667, 0.6667, 0.1202], ["C", 0.3333, 0.0, 0.1202], ["C", 0.1667, 0.1667, 0.1202], ["C", 0.3333, 0.5, 0.1202], ["C", 0.5, 0.8333, 0.1202], ["C", 0.5, 0.3333, 0.1202], ["C", 0.6667, 0.6667, 0.1202], ["C", 0.8333, 0.0, 0.1202], ["C", 0.6667, 0.1667, 0.1202], ["C", 0.8333, 0.5, 0.1202], ["C", 0.0, 0.8333, 0.1202], ["C", 0.0, 0.3333, 0.1202], ["Si", 0.1667, 0.6667, 0.1602], ["Si", 0.3333, 0.0, 0.1602], ["Si", 0.1667, 0.1667, 0.1602], ["Si", 0.3333, 0.5, 0.1602], ["Si", 0.5, 0.8333, 0.1602], ["Si", 0.5, 0.3333, 0.1602], ["Si", 0.6667, 0.6667, 0.1602], ["Si", 0.8333, 0.0, 0.1602], ["Si", 0.6667, 0.1667, 0.1602], ["Si", 0.8333, 0.5, 0.1602], ["Si", 0.0, 0.8333, 0.1602], ["Si", 0.0, 0.3333, 0.1602], ["C", 1.0, 0.5, 0.1734], ["C", 0.1667, 0.8333, 0.1734], ["C", 0.0, 0.0, 0.1734], ["C", 0.1667, 0.3333, 0.1734], ["C", 0.3333, 0.6667, 0.1734], ["C", 0.3333, 0.1667, 0.1734], ["C", 0.5, 0.5, 0.1734], ["C", 0.6667, 0.8333, 0.1734], ["C", 0.5, 1.0, 0.1734], ["C", 0.6667, 0.3333, 0.1734], ["C", 0.8333, 0.6667, 0.1734], ["C", 0.8333, 0.1667, 0.1734], ["Si", 1.0, 0.5, 0.2136], ["Si", 0.1667, 0.8333, 0.2136], ["Si", 0.0, 0.0, 0.2136], ["Si", 0.1667, 0.3333, 0.2136], ["Si", 0.3333, 0.6667, 0.2136], ["Si", 0.3333, 0.1667, 0.2136], ["Si", 0.5, 0.5, 0.2136], ["Si", 0.6667, 0.8333, 0.2136], ["Si", 0.5, 1.0, 0.2136], ["Si", 0.6667, 0.3333, 0.2136], ["Si", 0.8333, 0.6667, 0.2136], ["Si", 0.8333, 0.1667, 0.2136], ["C", 0.1667, 0.6667, 0.227], ["C", 0.3333, 0.0, 0.227], ["C", 0.1667, 0.1667, 0.227], ["C", 0.3333, 0.5, 0.227], ["C", 0.5, 0.8333, 0.227], ["C", 0.5, 0.3333, 0.227], ["C", 0.6667, 0.6667, 0.227], ["C", 0.8333, 0.0, 0.227], ["C", 0.6667, 0.1667, 0.227], ["C", 0.8333, 0.5, 0.227], ["C", 0.0, 0.8333, 0.227], ["C", 0.0, 0.3333, 0.227], ["H", 0.1667, 0.6667, 0.2497], ["H", 0.3333, 0.0, 0.2497], ["H", 0.1667, 0.1667, 0.2497], ["H", 0.3333, 0.5, 0.2497], ["H", 0.5, 0.8333, 0.2497], ["H", 0.5, 0.3333, 0.2497], ["H", 0.6667, 0.6667, 0.2497], ["H", 0.8333, 0.0, 0.2497], ["H", 0.6667, 0.1667, 0.2497], ["H", 0.8333, 0.5, 0.2497], ["H", 0.0, 0.8333, 0.2497], ["H", 0.0, 0.3333, 0.2497], ["O", 0.8455, 0.6815, 0.6176], ["In", 0.909, 0.7047, 0.6993], ["O", 0.5281, 0.8707, 0.9116], ["O", 0.9553, 0.3539, 0.6667], ["O", 0.8383, 0.173, 0.9658], ["O", 0.1101, 0.659, 0.7956], ["Ca", 0.1776, 0.6774, 0.6484], ["O", 0.7019, 0.189, 0.9129], ["O", 0.2651, 0.1933, 0.8538], ["O", 0.005, 0.0219, 0.9657], ["Ca", 0.0739, 0.374, 0.8692], ["O", 0.7305, 0.5604, 0.905], ["In", 0.7683, 0.706, 0.8729], ["O", 0.9216, 0.1205, 0.8496], ["O", 0.4118, 0.3174, 0.7871], ["In", 0.7622, 0.4191, 0.7513], ["Ca", 0.6549, 0.6349, 0.647], ["O", 0.5169, 0.0018, 0.6135], ["Ca", 0.0126, 0.3361, 0.9368], ["In", 0.8721, 0.2412, 0.7032], ["In", 0.4058, 0.3986, 0.8703], ["O", 0.4122, 0.4339, 0.679], ["O", 0.5886, 0.4331, 0.8484], ["O", 0.845, 0.8165, 0.6697], ["O", 0.2685, 0.7529, 0.8474], ["O", 0.9925, 0.5118, 0.6177], ["O", 0.15, 0.3296, 0.6168], ["O", 0.4033, 0.9265, 0.664], ["O", 0.9402, 0.9073, 0.7207], ["In", 0.317, 0.8983, 0.7042], ["In", 0.8798, 0.2166, 0.8125], ["O", 0.5827, 0.1954, 0.7508], ["O", 0.3322, 0.1662, 0.617], ["O", 0.2474, 0.8824, 0.907], ["In", 0.9132, 0.5423, 0.8166], ["O", 0.1239, 0.2473, 0.9045], ["In", 0.5263, 0.1954, 0.9387], ["Ca", 0.4182, 0.6941, 0.8775], ["Ca", 0.6796, 0.0297, 0.8719], ["O", 0.7673, 0.051, 0.6686], ["O", 0.3424, 0.1739, 0.9635], ["O", 0.8921, 0.3682, 0.8414], ["Ca", 0.6255, 0.6565, 0.9357], ["O", 0.2939, 0.4919, 0.8507], ["In", 0.1861, 0.8602, 0.8178], ["O", 0.9949, 0.888, 0.8018], ["O", 0.7761, 0.0555, 0.7291], ["O", 0.343, 0.6685, 0.9646], ["In", 0.1023, 0.7139, 0.8777], ["In", 0.8096, 0.3962, 0.646], ["O", 0.5272, 0.6734, 0.7928], ["Ca", 0.7318, 0.8417, 0.8114], ["In", 0.3502, 0.0612, 0.8751], ["In", 0.3685, 0.5874, 0.7021], ["O", 0.4202, 0.5161, 0.9068], ["O", 0.9241, 0.6476, 0.7423], ["Ca", 0.8561, 0.5186, 0.938], ["Ca", 0.032, 0.8852, 0.938], ["O", 0.6642, 0.8232, 0.6169], ["O", 0.2209, 0.6554, 0.698], ["In", 0.757, 0.9031, 0.6986], ["In", 0.556, 0.8812, 0.6454], ["O", 0.4898, 0.4821, 0.9648], ["Ca", 0.1512, 0.6496, 0.7454], ["In", 0.0229, 0.8834, 0.642], ["In", 0.3054, 0.3226, 0.6418], ["In", 0.1016, 0.3082, 0.7519], ["In", 0.4882, 0.5121, 0.7658], ["O", 0.7331, 0.3968, 0.7953], ["O", 0.6469, 0.795, 0.857], ["O", 0.1091, 0.8263, 0.6788], ["In", 0.0153, 0.8754, 0.7588], ["O", 0.7581, 0.5185, 0.6777], ["O", 0.8397, 0.6847, 0.9637], ["O", 0.5495, 0.1404, 0.8541], ["O", 0.6148, 0.2383, 0.6725], ["In", 0.3148, 0.3319, 0.9354], ["O", 0.7144, 0.0337, 0.7951], ["Ca", 0.18, 0.1648, 0.807], ["O", 0.3488, 0.6876, 0.6187], ["O", 0.4206, 0.2352, 0.906], ["In", 0.5287, 0.2646, 0.8178], ["O", 0.138, 0.9183, 0.8588], ["O", 0.9051, 0.6408, 0.8534], ["O", 0.5024, 0.0093, 0.9641], ["O", 0.0798, 0.2601, 0.71], ["O", 0.8205, 0.183, 0.6146], ["O", 0.5555, 0.7449, 0.681], ["O", 0.6052, 0.4734, 0.7348], ["O", 0.4806, 0.4815, 0.6168], ["In", 0.3333, 0.8178, 0.9399], ["O", 0.0081, 0.4986, 0.9657], ["In", 0.36, 0.1287, 0.7567], ["In", 0.542, 0.3513, 0.6969], ["O", 0.1654, 0.8448, 0.6172], ["O", 0.9343, 0.3781, 0.7414], ["O", 0.1753, 0.833, 0.9652], ["O", 0.0899, 0.3244, 0.7958], ["O", 0.1262, 0.1304, 0.6618], ["In", 0.9583, 0.1693, 0.6429], ["Ca", 0.2933, 0.5969, 0.8109], ["Ca", 0.7313, 0.38, 0.8764], ["O", 0.6464, 0.3233, 0.6158], ["O", 0.1756, 0.34, 0.9654], ["O", 0.3423, 0.0591, 0.8019], ["O", 0.2125, 0.8994, 0.745], ["O", 0.6715, 0.8442, 0.9651], ["O", 0.4351, 0.8489, 0.7354], ["In", 0.055, 0.068, 0.8752], ["O", 0.0225, 0.5162, 0.8999], ["O", 0.3505, 0.1417, 0.7097], ["In", 0.6845, 0.013, 0.9406], ["O", 0.6773, 0.3456, 0.9654], ["In", 0.4721, 0.1219, 0.6408], ["In", 0.6066, 0.0131, 0.7559], ["In", 0.1356, 0.101, 0.7056], ["O", 0.3063, 0.5069, 0.7452], ["O", 0.1522, 0.1288, 0.7564], ["O", 0.9854, 0.013, 0.6149], ["O", 0.9051, 0.8901, 0.8982]]}, "structure_after_r2scan": {"lattice_angstrom": [[9.228, 5.328, 0.0], [-9.228, 5.328, 0.0], [0.0, 0.0, 47.148]], "sites_fractional": [["Si", 0.9961, 0.5002, 0.5828], ["Si", 0.1657, 0.8343, 0.5823], ["Si", 0.9946, 0.0015, 0.5799], ["Si", 0.1613, 0.3333, 0.5814], ["Si", 0.3351, 0.6689, 0.5834], ["Si", 0.3316, 0.165, 0.5806], ["Si", 0.4938, 0.4953, 0.5817], ["Si", 0.6656, 0.8301, 0.5818], ["Si", 0.503, 0.9983, 0.579], ["Si", 0.6609, 0.3314, 0.5808], ["Si", 0.835, 0.6679, 0.5825], ["Si", 0.8283, 0.1696, 0.5807], ["C", 0.1659, 0.6669, 0.5696], ["C", 0.3331, 0.999, 0.5683], ["C", 0.1654, 0.1676, 0.5682], ["C", 0.3299, 0.5001, 0.5689], ["C", 0.5, 0.8305, 0.5677], ["C", 0.4958, 0.3316, 0.5676], ["C", 0.6648, 0.663, 0.5689], ["C", 0.8284, 0.0007, 0.5678], ["C", 0.6642, 0.1682, 0.5667], ["C", 0.8304, 0.4992, 0.5687], ["C", 0.9999, 0.8353, 0.5683], ["C", 0.9977, 0.3348, 0.5681], ["Si", 0.1666, 0.6665, 0.5288], ["Si", 0.333, 0.9997, 0.5279], ["Si", 0.1668, 0.1671, 0.5279], ["Si", 0.3325, 0.5003, 0.5284], ["Si", 0.5, 0.8321, 0.5279], ["Si", 0.4994, 0.3331, 0.5277], ["Si", 0.6663, 0.6657, 0.5284], ["Si", 0.8319, 0.9999, 0.5279], ["Si", 0.6667, 0.1673, 0.5273], ["Si", 0.8328, 0.4998, 0.5284], ["Si", 0.9999, 0.8333, 0.5281], ["Si", 0.9998, 0.334, 0.5281], ["C", 0.1667, 0.5, 0.5146], ["C", 0.3333, 0.8333, 0.5146], ["C", 0.1667, 1.0, 0.5146], ["C", 0.3333, 0.3333, 0.5146], ["C", 0.5, 0.6667, 0.5146], ["C", 0.5, 0.1667, 0.5146], ["C", 0.6667, 0.5, 0.5146], ["C", 0.8333, 0.8333, 0.5146], ["C", 0.6667, 1.0, 0.5146], ["C", 0.8333, 0.3333, 0.5146], ["C", 0.0, 0.6667, 0.5146], ["C", 0.0, 0.1667, 0.5146], ["Si", 0.1667, 0.5, 0.4744], ["Si", 0.3333, 0.8333, 0.4744], ["Si", 0.1667, 1.0, 0.4744], ["Si", 0.3333, 0.3333, 0.4744], ["Si", 0.5, 0.6667, 0.4744], ["Si", 0.5, 0.1667, 0.4744], ["Si", 0.6667, 0.5, 0.4744], ["Si", 0.8333, 0.8333, 0.4744], ["Si", 0.6667, 1.0, 0.4744], ["Si", 0.8333, 0.3333, 0.4744], ["Si", 0.0, 0.6667, 0.4744], ["Si", 0.0, 0.1667, 0.4744], ["C", 0.1667, 0.6667, 0.4611], ["C", 0.3333, 0.0, 0.4611], ["C", 0.1667, 0.1667, 0.4611], ["C", 0.3333, 0.5, 0.4611], ["C", 0.5, 0.8333, 0.4611], ["C", 0.5, 0.3333, 0.4611], ["C", 0.6667, 0.6667, 0.4611], ["C", 0.8333, 0.0, 0.4611], ["C", 0.6667, 0.1667, 0.4611], ["C", 0.8333, 0.5, 0.4611], ["C", 0.0, 0.8333, 0.4611], ["C", 0.0, 0.3333, 0.4611], ["Si", 0.1667, 0.6667, 0.421], ["Si", 0.3333, 0.0, 0.421], ["Si", 0.1667, 0.1667, 0.421], ["Si", 0.3333, 0.5, 0.421], ["Si", 0.5, 0.8333, 0.421], ["Si", 0.5, 0.3333, 0.421], ["Si", 0.6667, 0.6667, 0.421], ["Si", 0.8333, 0.0, 0.421], ["Si", 0.6667, 0.1667, 0.421], ["Si", 0.8333, 0.5, 0.421], ["Si", 0.0, 0.8333, 0.421], ["Si", 0.0, 0.3333, 0.421], ["C", 1.0, 0.5, 0.4078], ["C", 0.1667, 0.8333, 0.4078], ["C", 0.0, 0.0, 0.4078], ["C", 0.1667, 0.3333, 0.4078], ["C", 0.3333, 0.6667, 0.4078], ["C", 0.3333, 0.1667, 0.4078], ["C", 0.5, 0.5, 0.4078], ["C", 0.6667, 0.8333, 0.4078], ["C", 0.5, 1.0, 0.4078], ["C", 0.6667, 0.3333, 0.4078], ["C", 0.8333, 0.6667, 0.4078], ["C", 0.8333, 0.1667, 0.4078], ["Si", 1.0, 0.5, 0.3676], ["Si", 0.1667, 0.8333, 0.3676], ["Si", 0.0, 0.0, 0.3676], ["Si", 0.1667, 0.3333, 0.3676], ["Si", 0.3333, 0.6667, 0.3676], ["Si", 0.3333, 0.1667, 0.3676], ["Si", 0.5, 0.5, 0.3676], ["Si", 0.6667, 0.8333, 0.3676], ["Si", 0.5, 1.0, 0.3676], ["Si", 0.6667, 0.3333, 0.3676], ["Si", 0.8333, 0.6667, 0.3676], ["Si", 0.8333, 0.1667, 0.3676], ["C", 0.1667, 0.6667, 0.3542], ["C", 0.3333, 0.0, 0.3542], ["C", 0.1667, 0.1667, 0.3542], ["C", 0.3333, 0.5, 0.3542], ["C", 0.5, 0.8333, 0.3542], ["C", 0.5, 0.3333, 0.3542], ["C", 0.6667, 0.6667, 0.3542], ["C", 0.8333, 0.0, 0.3542], ["C", 0.6667, 0.1667, 0.3542], ["C", 0.8333, 0.5, 0.3542], ["C", 0.0, 0.8333, 0.3542], ["C", 0.0, 0.3333, 0.3542], ["H", 0.1667, 0.6667, 0.3316], ["H", 0.3333, 0.0, 0.3316], ["H", 0.1667, 0.1667, 0.3316], ["H", 0.3333, 0.5, 0.3316], ["H", 0.5, 0.8333, 0.3316], ["H", 0.5, 0.3333, 0.3316], ["H", 0.6667, 0.6667, 0.3316], ["H", 0.8333, 0.0, 0.3316], ["H", 0.6667, 0.1667, 0.3316], ["H", 0.8333, 0.5, 0.3316], ["H", 0.0, 0.8333, 0.3316], ["H", 0.0, 0.3333, 0.3316], ["Si", 0.004, 0.4999, 0.9996], ["Si", 0.1681, 0.8309, 0.0], ["Si", 0.0017, 0.0051, 0.9992], ["Si", 0.1694, 0.3338, 0.0004], ["Si", 0.3349, 0.6638, 0.9996], ["Si", 0.3342, 0.1669, 0.9995], ["Si", 0.4978, 0.4949, 0.9997], ["Si", 0.6692, 0.8343, 0.0], ["Si", 0.5005, 0.0005, 0.0012], ["Si", 0.6694, 0.336, 0.0004], ["Si", 0.8355, 0.6704, 0.9986], ["Si", 0.8355, 0.1665, 0.0006], ["C", 0.1694, 0.6661, 0.0133], ["C", 0.3341, 0.0002, 0.0128], ["C", 0.1699, 0.168, 0.0133], ["C", 0.3351, 0.4997, 0.0136], ["C", 0.5011, 0.8339, 0.0129], ["C", 0.501, 0.3315, 0.0134], ["C", 0.6663, 0.6653, 0.0123], ["C", 0.8338, 0.0001, 0.0137], ["C", 0.6676, 0.1674, 0.0131], ["C", 0.8364, 0.5029, 0.0125], ["C", 0.0022, 0.8355, 0.0124], ["C", 0.0016, 0.3327, 0.0134], ["Si", 0.1669, 0.6662, 0.0532], ["Si", 0.3332, 0.0002, 0.0533], ["Si", 0.1674, 0.1668, 0.0532], ["Si", 0.3335, 0.5, 0.0534], ["Si", 0.5, 0.8333, 0.0533], ["Si", 0.4998, 0.3329, 0.0534], ["Si", 0.6666, 0.6662, 0.0529], ["Si", 0.8335, 0.9999, 0.0534], ["Si", 0.6667, 0.1666, 0.0535], ["Si", 0.8339, 0.5009, 0.0529], ["Si", 0.0002, 0.8335, 0.0528], ["Si", 0.0004, 0.3331, 0.0533], ["C", 0.1667, 0.5, 0.0666], ["C", 0.3333, 0.8333, 0.0666], ["C", 0.1667, 1.0, 0.0666], ["C", 0.3333, 0.3333, 0.0666], ["C", 0.5, 0.6667, 0.0666], ["C", 0.5, 0.1667, 0.0666], ["C", 0.6667, 0.5, 0.0666], ["C", 0.8333, 0.8333, 0.0666], ["C", 0.6667, 1.0, 0.0666], ["C", 0.8333, 0.3333, 0.0666], ["C", 0.0, 0.6667, 0.0666], ["C", 0.0, 0.1667, 0.0666], ["Si", 0.1667, 0.5, 0.1068], ["Si", 0.3333, 0.8333, 0.1068], ["Si", 0.1667, 1.0, 0.1068], ["Si", 0.3333, 0.3333, 0.1068], ["Si", 0.5, 0.6667, 0.1068], ["Si", 0.5, 0.1667, 0.1068], ["Si", 0.6667, 0.5, 0.1068], ["Si", 0.8333, 0.8333, 0.1068], ["Si", 0.6667, 1.0, 0.1068], ["Si", 0.8333, 0.3333, 0.1068], ["Si", 0.0, 0.6667, 0.1068], ["Si", 0.0, 0.1667, 0.1068], ["C", 0.1667, 0.6667, 0.1202], ["C", 0.3333, 0.0, 0.1202], ["C", 0.1667, 0.1667, 0.1202], ["C", 0.3333, 0.5, 0.1202], ["C", 0.5, 0.8333, 0.1202], ["C", 0.5, 0.3333, 0.1202], ["C", 0.6667, 0.6667, 0.1202], ["C", 0.8333, 0.0, 0.1202], ["C", 0.6667, 0.1667, 0.1202], ["C", 0.8333, 0.5, 0.1202], ["C", 0.0, 0.8333, 0.1202], ["C", 0.0, 0.3333, 0.1202], ["Si", 0.1667, 0.6667, 0.1602], ["Si", 0.3333, 0.0, 0.1602], ["Si", 0.1667, 0.1667, 0.1602], ["Si", 0.3333, 0.5, 0.1602], ["Si", 0.5, 0.8333, 0.1602], ["Si", 0.5, 0.3333, 0.1602], ["Si", 0.6667, 0.6667, 0.1602], ["Si", 0.8333, 0.0, 0.1602], ["Si", 0.6667, 0.1667, 0.1602], ["Si", 0.8333, 0.5, 0.1602], ["Si", 0.0, 0.8333, 0.1602], ["Si", 0.0, 0.3333, 0.1602], ["C", 1.0, 0.5, 0.1734], ["C", 0.1667, 0.8333, 0.1734], ["C", 0.0, 0.0, 0.1734], ["C", 0.1667, 0.3333, 0.1734], ["C", 0.3333, 0.6667, 0.1734], ["C", 0.3333, 0.1667, 0.1734], ["C", 0.5, 0.5, 0.1734], ["C", 0.6667, 0.8333, 0.1734], ["C", 0.5, 1.0, 0.1734], ["C", 0.6667, 0.3333, 0.1734], ["C", 0.8333, 0.6667, 0.1734], ["C", 0.8333, 0.1667, 0.1734], ["Si", 1.0, 0.5, 0.2136], ["Si", 0.1667, 0.8333, 0.2136], ["Si", 0.0, 0.0, 0.2136], ["Si", 0.1667, 0.3333, 0.2136], ["Si", 0.3333, 0.6667, 0.2136], ["Si", 0.3333, 0.1667, 0.2136], ["Si", 0.5, 0.5, 0.2136], ["Si", 0.6667, 0.8333, 0.2136], ["Si", 0.5, 1.0, 0.2136], ["Si", 0.6667, 0.3333, 0.2136], ["Si", 0.8333, 0.6667, 0.2136], ["Si", 0.8333, 0.1667, 0.2136], ["C", 0.1667, 0.6667, 0.227], ["C", 0.3333, 0.0, 0.227], ["C", 0.1667, 0.1667, 0.227], ["C", 0.3333, 0.5, 0.227], ["C", 0.5, 0.8333, 0.227], ["C", 0.5, 0.3333, 0.227], ["C", 0.6667, 0.6667, 0.227], ["C", 0.8333, 0.0, 0.227], ["C", 0.6667, 0.1667, 0.227], ["C", 0.8333, 0.5, 0.227], ["C", 0.0, 0.8333, 0.227], ["C", 0.0, 0.3333, 0.227], ["H", 0.1667, 0.6667, 0.2497], ["H", 0.3333, 0.0, 0.2497], ["H", 0.1667, 0.1667, 0.2497], ["H", 0.3333, 0.5, 0.2497], ["H", 0.5, 0.8333, 0.2497], ["H", 0.5, 0.3333, 0.2497], ["H", 0.6667, 0.6667, 0.2497], ["H", 0.8333, 0.0, 0.2497], ["H", 0.6667, 0.1667, 0.2497], ["H", 0.8333, 0.5, 0.2497], ["H", 0.0, 0.8333, 0.2497], ["H", 0.0, 0.3333, 0.2497], ["O", 0.8494, 0.6792, 0.617], ["In", 0.9055, 0.684, 0.6984], ["O", 0.5281, 0.8549, 0.9112], ["O", 0.9564, 0.3413, 0.6673], ["O", 0.833, 0.1682, 0.9657], ["O", 0.103, 0.6252, 0.795], ["Ca", 0.172, 0.6611, 0.6469], ["O", 0.6935, 0.1721, 0.9122], ["O", 0.2561, 0.1668, 0.8542], ["O", 0.0026, 0.0189, 0.9655], ["Ca", 0.0643, 0.3507, 0.8696], ["O", 0.7161, 0.5344, 0.9049], ["In", 0.7647, 0.6825, 0.8734], ["O", 0.915, 0.0975, 0.8516], ["O", 0.3994, 0.2846, 0.787], ["In", 0.7532, 0.3851, 0.751], ["Ca", 0.6587, 0.6228, 0.6453], ["O", 0.5183, 0.9961, 0.6135], ["Ca", 0.0083, 0.3263, 0.9377], ["In", 0.8696, 0.2152, 0.7025], ["In", 0.3987, 0.3707, 0.8718], ["O", 0.41, 0.4225, 0.6792], ["O", 0.577, 0.4022, 0.8484], ["O", 0.8469, 0.8024, 0.6693], ["O", 0.2551, 0.7149, 0.8472], ["O", 0.9903, 0.5041, 0.6176], ["O", 0.1489, 0.3259, 0.6169], ["O", 0.3955, 0.906, 0.664], ["O", 0.9243, 0.8726, 0.7219], ["In", 0.3143, 0.8718, 0.7046], ["In", 0.8758, 0.1793, 0.8131], ["O", 0.5763, 0.1578, 0.7544], ["O", 0.3297, 0.1609, 0.6166], ["O", 0.2439, 0.8581, 0.9064], ["In", 0.905, 0.5175, 0.8159], ["O", 0.1185, 0.2289, 0.9049], ["In", 0.5234, 0.1871, 0.9395], ["Ca", 0.4138, 0.6703, 0.8775], ["Ca", 0.6715, 0.0072, 0.8727], ["O", 0.7734, 0.0404, 0.6687], ["O", 0.3402, 0.168, 0.9637], ["O", 0.8828, 0.3384, 0.8391], ["Ca", 0.6221, 0.6472, 0.9365], ["O", 0.2863, 0.463, 0.8515], ["In", 0.1818, 0.8265, 0.8176], ["O", 0.9842, 0.8405, 0.8016], ["O", 0.7667, 0.0295, 0.7288], ["O", 0.3427, 0.6598, 0.9649], ["In", 0.095, 0.6911, 0.8778], ["In", 0.805, 0.3672, 0.6442], ["O", 0.5119, 0.6387, 0.7919], ["Ca", 0.7189, 0.7969, 0.8107], ["In", 0.3449, 0.0377, 0.8752], ["In", 0.3726, 0.5838, 0.7034], ["O", 0.4148, 0.4967, 0.9072], ["O", 0.9166, 0.6143, 0.741], ["Ca", 0.851, 0.51, 0.9388], ["Ca", 0.0296, 0.8775, 0.9397], ["O", 0.6658, 0.8165, 0.6165], ["O", 0.2109, 0.6335, 0.6971], ["In", 0.7531, 0.8846, 0.6974], ["In", 0.5401, 0.8565, 0.6433], ["O", 0.4875, 0.4764, 0.9652], ["Ca", 0.1322, 0.6048, 0.7443], ["In", 0.0211, 0.8756, 0.6406], ["In", 0.3061, 0.3181, 0.641], ["In", 0.0949, 0.2656, 0.7512], ["In", 0.4759, 0.477, 0.7651], ["O", 0.7191, 0.3901, 0.7945], ["O", 0.6436, 0.7684, 0.8568], ["O", 0.1125, 0.837, 0.682], ["In", 0.0114, 0.8395, 0.7584], ["O", 0.7564, 0.4994, 0.677], ["O", 0.837, 0.6787, 0.9635], ["O", 0.5416, 0.1123, 0.8534], ["O", 0.6033, 0.2175, 0.6713], ["In", 0.311, 0.3218, 0.9372], ["O", 0.7129, 0.996, 0.7951], ["Ca", 0.173, 0.1269, 0.8073], ["O", 0.3473, 0.6813, 0.6183], ["O", 0.4127, 0.2111, 0.9055], ["In", 0.5225, 0.2387, 0.8174], ["O", 0.135, 0.8918, 0.8577], ["O", 0.8954, 0.611, 0.8534], ["O", 0.5001, 0.0022, 0.9639], ["O", 0.0641, 0.21, 0.71], ["O", 0.8211, 0.1833, 0.6151], ["O", 0.5529, 0.7287, 0.6795], ["O", 0.5954, 0.4375, 0.735], ["O", 0.4787, 0.4788, 0.6165], ["In", 0.3318, 0.8082, 0.9409], ["O", 0.0084, 0.4957, 0.9653], ["In", 0.3539, 0.0986, 0.7568], ["In", 0.5367, 0.335, 0.6952], ["O", 0.1689, 0.841, 0.6175], ["O", 0.9284, 0.3482, 0.7411], ["O", 0.176, 0.8295, 0.9652], ["O", 0.0826, 0.2853, 0.795], ["O", 0.1302, 0.1178, 0.6605], ["In", 0.9595, 0.159, 0.642], ["Ca", 0.2789, 0.5554, 0.8108], ["Ca", 0.7266, 0.3574, 0.8765], ["O", 0.6412, 0.319, 0.6157], ["O", 0.1723, 0.3361, 0.9657], ["O", 0.3357, 0.0274, 0.8021], ["O", 0.213, 0.8654, 0.7455], ["O", 0.6696, 0.8359, 0.9651], ["O", 0.4379, 0.8084, 0.733], ["In", 0.052, 0.0485, 0.8765], ["O", 0.0066, 0.4915, 0.8991], ["O", 0.3491, 0.1209, 0.7109], ["In", 0.6804, 0.003, 0.9412], ["O", 0.6745, 0.3404, 0.9654], ["In", 0.4556, 0.1008, 0.6404], ["In", 0.5996, 0.9741, 0.7564], ["In", 0.1268, 0.055, 0.7027], ["O", 0.2945, 0.4721, 0.7441], ["O", 0.1424, 0.0873, 0.7577], ["O", 0.9829, 0.0074, 0.6144], ["O", 0.9091, 0.8639, 0.898]]}, "definitions": "The barrier for holes is the channel's valence edge less the insulator's, and that for electrons is the insulator's conduction edge less the channel's. By our own rule, the glass's valence edge passes over one filled level for every 20 anions, which in oxides usually puts it 0.2 to 0.7 eV under the highest, and with nitrogen can put it further. Its conduction edge passes over up to as many empty levels that are spread over fewer than ten atoms.", "notes_on_the_results": {"why_null": "Most of this design's stacks have no gap, so charge can cross their interfaces and pin the line-up. The mean barriers are left null, as are those of each stack with no gap."}, "run_times": ["r²SCAN and HSE06 on the channel's crystal (8 atoms): 8 s on 16 vCPUs (Intel Xeon).", "melt, quench and vibrations of the glass with PET-MAD, 6 runs (115 atoms): 1,705 to 2,673 s each on 4 vCPUs (AMD EPYC).", "r²SCAN relaxation of the glass in the DFT code, 6 runs (115 atoms): 156 to 568 s each on 16 vCPUs (Intel Xeon).", "levels of the glass in the DFT code, once with HSE06 and twice with dielectric-dependent PBE0, 6 runs (115 atoms): 497 to 1,709 s each on 16 vCPUs (Intel Xeon).", "melt and quench of the insulator on the channel with PET-MAD, 10 runs (288 atoms): 1,103 to 1,946 s each on 16 vCPUs (AMD EPYC).", "r²SCAN relaxation of the stack in the DFT code, 10 runs (384 atoms): 198 to 537 s each on 16 vCPUs (AMD EPYC, Intel Xeon)."]}